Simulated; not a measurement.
{"film": "amorphous TiO₂", "guest": "Ru", "method": "Plane-wave PAW DFT in our DFT code, at Γ, in fixed periodic cells with one added atom of the guest. Many starts were proposed by a learned potential, and r²SCAN found every structure here, with a cutoff of 330 eV, coarse grids and a held total spin. Energies are single points at those structures, with a free spin and the program's search for lower electronic states, in r²SCAN, r²SCAN+rVV10 and PBEsol at 570 eV, and in HSE06 and DD-PBE0 at 510 eV. (The cutoffs are smooth, and the program's warnings quote their upper ends, 10% higher.) Another method may prefer another site, spin or path than r²SCAN's. DD-PBE0 is PBE0 with 1/ε∞ of exact exchange, here 0.18. A full shell with a wide gap was tested for a magnetic state only in r²SCAN. There is no spin–orbit coupling, and no thermal or zero-point term. A cell's highest filled and lowest empty Kohn–Sham levels are given where they lie at the guest, shifted for its images, which can put them outside the gap.", "cells": "The film is modelled by 6 periodic cells, with no surface, which were chosen from 8 for a low energy and a wide gap. First the learned potential PET-MAD-S 1.6 quenched them from the melt at a median rate of about 50 K/ps, with springs to keep hot anions from pairing. r²SCAN, in an earlier build of our DFT code, then aged each by keeping whichever of over 100 local disturbances lowered it, and r²SCAN+rVV10 relaxed it to zero stress. This record uses 3 of them.", "check_against_measurements": "We found no measured energy of solution or charge level to check these against. Ten ions' bonds in silica, two silicate glasses and As₂Se₃ were a mean of 3.7% from those in X-ray absorption, and mostly too long, which missed our mark of 3%. The measured ions have compensating charges nearby, which these lack, and six are in a glass of another composition.", "known_errors": "Cells scatter by a median 0.14 eV, and in 10 trials another seed's first search moved the stablest energy by a mean of 0.15 eV (each about 6% of a typical one), and at worst by 0.65 eV. In cells four times as large, 9 energies at charge +1 moved by a mean of 0.02 eV (about 1%), 16 at +2 by 0.10 eV (2%), and 10 at higher charges by 0.25 eV (5%), and at worst by 0.53 eV. About a tenth of charged sites have a potential that is centred away from the guest, and can be further off. VASP's r²SCAN, at the same structures, differed from 21 energies of solution by a mean of 0.04 eV (1.5%). A search twice as hard found a site over 0.1 eV lower for 16 of 81 charges, and ended that much higher for 3. Real films have rarer and deeper sites, and other defects, than a few small cells do, and their density may differ.", "film_alone": {"atoms_in_a_cell": {"O": 72, "Ti": 36}, "density_g_per_cm3": 3.83, "r²SCAN_permittivity_at_Γ_as_a_median_of_three_cells": {"static": 33.0, "optical": 5.44}, "gap_at_Γ_eV": {"r²SCAN": 3.01, "r²SCAN+rVV10": 3.01, "PBEsol": 2.63, "HSE06": 4.2, "DD-PBE0": 4.3}}, "definitions": "An energy of solution is that of moving one atom from its own crystal (hcp Ru, relaxed in each semilocal method on a dense mesh), or from the vacuum, to the lowest site found in a cell. Any electrons go to or from the middle of that method's gap. A real contact sets another Fermi level, and each eV higher adds the charge × 1 eV, so a negative energy needn't mean that the metal dissolves. A charge is the whole cell's, and needn't be the guest's oxidation state. Its images are corrected by Kumagai and Oba's scheme. Charges from −1 to +4 were tried. A learned potential relaxed over 100 starts in a cell, in its voids and its bonds, and at each charge r²SCAN relaxed the lowest few and some others. In cell 1 r²SCAN also started from low sites found there for Ti, Sn and Co. In cell 2 r²SCAN also started from low sites found there for Au, Mn and Pt. In cell 3 r²SCAN also started from low sites found there for Mo, Au and Pt. The guest replaces no atom, so a slow reaction with the film could end lower. A charge has values only if r²SCAN leaves no loose electron, hole or spin in the film in at least half of the cells, though the film's own bonds may take up or give a pair of electrons. A level under 0 or over the gap lies in a band. Two of the film's atoms count as bonded up to 0.33 Å over their covalent radii's sum, unless both are Si, Ge, B or P and they share two or more N, O or C neighbours. A bond is listed as broken or made only if their distance also changes by over 0.5 Å, and a metal's contacts with metals, Si or Ge aren't listed.", "stablest_charge_at_mid-gap": {"r²SCAN": "+4", "r²SCAN+rVV10": "+4", "PBEsol": "+4", "HSE06": "+4", "DD-PBE0": "+4"}, "its_mean_energy_of_solution_eV": {"from_its_crystal": {"r²SCAN": -0.86, "r²SCAN+rVV10": -0.95, "PBEsol": -0.12}, "from_the_free_atom": {"r²SCAN": -7.14, "r²SCAN+rVV10": -7.62, "PBEsol": -7.89, "HSE06": -6.67, "DD-PBE0": -6.66}}, "references'_moments_μB": {"the_free_atom": 4.0}, "mean_charge_levels_over_the_valence_edge_eV": {"r²SCAN": {"+4/+3": 1.6, "+3/+2": 2.09, "+2/0": 2.64}, "r²SCAN+rVV10": {"+4/+3": 1.59, "+3/+2": 2.08, "+2/0": 2.64}, "PBEsol": {"+4/+3": 1.33, "+3/+2": 1.68, "+2/0": 2.22}, "HSE06": {"+4/+3": 2.13, "+3/+2": 2.88, "+2/0": 3.44}, "DD-PBE0": {"+4/+3": 2.19, "+3/+2": 2.83, "+2/0": 3.39}}, "methods_agree_on": {"the_stablest_charge": true, "the_sign_from_its_crystal": true, "the_sign_from_the_free_atom": true}, "by_charge": {"0": {"mean_from_its_crystal_eV": {"r²SCAN": 2.09, "r²SCAN+rVV10": 2.0, "PBEsol": 2.06}, "mean_from_the_free_atom_eV": {"r²SCAN": -4.18, "r²SCAN+rVV10": -4.67, "PBEsol": -5.71, "HSE06": -3.18, "DD-PBE0": -3.46}, "r²SCAN_lowest_sites": {"cell 1": {"from_its_crystal_eV": 2.19, "film's_bonds_changed": {"made": {"Ti–O": 1}}, "neighbours_Å": "O 1.99, O 2.04, O 2.08, O 2.08, Ti 2.43, Ti 2.49", "guest's_Bader_charge_e": 0.58, "cell's_moment_μB": 0, "highest_filled_level": {"over_the_film's_valence_edge_eV": 1.81, "share_on_the_guest": 0.68}, "atoms_within_3.6_Å_of_the_guest_xyz": "O 1.59 1.15 -0.34; O 0.51 0.44 1.92; O -0.68 -0.34 -1.93; O -1.45 -1.09 1.02; Ti -2.29 0.68 0.44; Ti 0.79 0.99 -2.15; Ti 2.37 -0.05 1.32; Ti 0.29 -2.01 -2.12; O -1.74 1.39 2.00; O -2.04 2.07 -0.81; Ti -0.99 -0.39 3.00; O 1.77 -0.49 -2.65; O 1.64 -2.66 -0.95; O 2.30 -1.79 1.62; O -1.01 -3.08 -1.04; O -0.33 3.44 0.46; Ti 1.45 3.24 0.00; O 0.67 2.94 -1.94"}, "cell 2": {"from_its_crystal_eV": 2.09, "film's_bonds_changed": "none", "neighbours_Å": "O 1.97, O 2.03, O 2.05, O 2.05", "guest's_Bader_charge_e": 0.66, "cell's_moment_μB": 0, "highest_filled_level": {"over_the_film's_valence_edge_eV": 1.92, "share_on_the_guest": 0.64}, "atoms_within_3.6_Å_of_the_guest_xyz": "O 0.00 -1.87 0.63; O -0.27 1.99 -0.33; O 2.03 -0.09 -0.23; O -2.04 -0.23 0.02; Ti -1.94 1.36 1.00; Ti 1.71 1.91 -0.57; Ti 0.31 -1.18 2.42; Ti -1.70 -2.15 -0.26; O -1.42 0.02 2.60; O 1.48 1.06 -2.35; O 1.74 2.34 1.34; O 0.90 0.60 3.18; Ti 2.52 -0.55 -2.16; O 2.19 -1.11 2.34; O -1.73 -2.42 -1.99"}, "cell 3": {"from_its_crystal_eV": 2.01, "film's_bonds_changed": "none", "neighbours_Å": "O 2.02, O 2.03, O 2.04, O 2.09, O 2.49, Ti 2.51", "guest's_Bader_charge_e": 0.75, "cell's_moment_μB": 0, "highest_filled_level": {"over_the_film's_valence_edge_eV": 2.12, "share_on_the_guest": 0.7}, "atoms_within_3.6_Å_of_the_guest_xyz": "O -1.36 -1.50 0.12; O 1.21 1.46 -0.73; O -1.69 1.07 -0.38; O 1.56 -1.22 0.68; O 0.40 0.19 2.45; Ti -2.02 -0.54 -1.40; Ti 2.67 0.29 -0.11; Ti 0.57 0.65 -2.55; O 2.07 -0.58 -2.05; O -1.05 -0.31 -2.96; Ti 0.73 -1.61 2.69; Ti -2.61 -1.37 1.48; O -0.37 2.38 -2.41; O 2.79 1.16 1.63; O -0.83 -2.55 2.27; O -2.86 0.55 1.98; Ti 0.73 3.29 -1.05"}}}, "+2": {"mean_from_its_crystal_eV": {"r²SCAN": -0.19, "r²SCAN+rVV10": -0.28, "PBEsol": 0.25}, "mean_from_the_free_atom_eV": {"r²SCAN": -6.46, "r²SCAN+rVV10": -6.95, "PBEsol": -7.52, "HSE06": -5.86, "DD-PBE0": -5.94}, "r²SCAN_lowest_sites": {"cell 1": {"from_its_crystal_eV": -0.16, "charge_correction_in_that_eV": 0.11, "film's_bonds_changed": {"broken": {"Ti–O": 3}, "made": {"Ti–O": 3}}, "neighbours_Å": "O 2.00, O 2.04, O 2.06, O 2.08, O 2.11, O 2.23", "guest's_Bader_charge_e": 1.32, "cell's_moment_μB": 0, "highest_filled_level": {"over_the_film's_valence_edge_eV": 1.48, "share_on_the_guest": 0.62}, "atoms_within_3.6_Å_of_the_guest_xyz": "O 1.60 0.86 -0.84; O 0.18 1.51 1.36; O -1.62 -0.57 1.13; O 1.62 -1.15 0.64; O -0.33 -1.78 -1.09; O -1.04 1.48 -1.31; Ti -1.64 -2.23 0.27; Ti -1.08 2.57 0.42; Ti 0.92 -1.51 -2.39; Ti 0.85 2.05 -2.00; O 0.41 0.19 -3.03; Ti 1.17 -2.08 2.09; Ti 3.27 0.00 -0.21; O -2.79 1.69 0.71; O -0.49 -2.83 1.72; O 1.14 -0.54 3.14; Ti 1.53 1.49 2.66; O 0.41 3.34 -0.65; O 2.61 -1.41 -1.82; O 3.04 0.69 1.72"}, "cell 2": {"charge_correction_in_that_eV": 0.15, "film's_bonds_changed": "none", "neighbours_Å": "O 2.01, O 2.08, O 2.12, O 2.13, O 2.13, O 2.29", "guest's_Bader_charge_e": 1.36, "cell's_moment_μB": 0, "highest_filled_level": {"over_the_film's_valence_edge_eV": 1.83, "share_on_the_guest": 0.72}, "atoms_within_3.6_Å_of_the_guest_xyz": "O -0.56 -0.73 -1.78; O 0.92 -1.85 0.24; O 0.35 0.76 1.95; O -0.39 2.06 -0.37; O 1.62 0.38 -1.33; O -1.70 -0.84 1.28; Ti 2.60 -1.19 -0.54; O 2.80 0.09 0.82; Ti -0.26 2.62 1.37; Ti 0.93 -0.58 -2.92; Ti -1.68 0.21 2.78; O -1.50 -2.91 -0.65; Ti -0.66 2.40 -2.23; Ti 2.14 0.43 2.55; O -2.00 1.93 1.91; O -2.15 1.31 -2.40; Ti 0.19 -3.50 0.26"}, "cell 3": {"from_its_crystal_eV": -0.19, "charge_correction_in_that_eV": 0.12, "film's_bonds_changed": {"broken": {"Ti–O": 52}, "made": {"Ti–O": 50}}, "neighbours_Å": "O 1.99, O 2.01, O 2.07, O 2.10, O 2.14, O 2.20", "guest's_Bader_charge_e": 1.44, "cell's_moment_μB": 0, "highest_filled_level": {"over_the_film's_valence_edge_eV": 1.9, "share_on_the_guest": 0.68}, "atoms_within_3.6_Å_of_the_guest_xyz": "O -1.17 -1.26 1.01; O 1.27 -0.41 1.50; O 0.49 -1.97 -0.39; O -1.10 1.73 0.45; O -0.97 0.59 -1.81; O 1.20 1.62 -0.87; Ti -0.55 2.50 -1.18; Ti 2.21 -1.88 0.59; O -0.71 0.37 3.05; O -2.25 -1.67 -1.52; Ti -0.46 -3.03 1.30; O 2.79 -1.32 -1.30; Ti -0.73 -2.83 -1.73; Ti -2.09 -1.00 2.62; O -3.10 0.22 1.61; Ti -2.51 1.94 1.67"}}}, "+3": {"mean_from_its_crystal_eV": {"r²SCAN": -0.77, "r²SCAN+rVV10": -0.86, "PBEsol": -0.11}, "mean_from_the_free_atom_eV": {"r²SCAN": -7.04, "r²SCAN+rVV10": -7.53, "PBEsol": -7.88, "HSE06": -6.64, "DD-PBE0": -6.62}, "r²SCAN_lowest_sites": {"cell 1": {"from_its_crystal_eV": -0.54, "charge_correction_in_that_eV": 0.27, "film's_bonds_changed": {"broken": {"Ti–O": 3}, "made": {"Ti–O": 3}}, "neighbours_Å": "O 1.93, O 2.00, O 2.04, O 2.04, O 2.08, O 2.21", "guest's_Bader_charge_e": 1.6, "cell's_moment_μB": 1.0, "guest's_Hirshfeld_moment_μB": 0.75, "highest_filled_level": {"over_the_film's_valence_edge_eV": 1.21, "share_on_the_guest": 0.62}, "lowest_empty_level": {"over_the_film's_valence_edge_eV": 2.13, "share_on_the_guest": 0.54}, "atoms_within_3.6_Å_of_the_guest_xyz": "O 1.55 0.79 -0.83; O 0.11 1.45 1.37; O -0.41 -1.73 -1.00; O -1.61 -0.65 1.08; O 1.57 -1.20 0.64; O -1.07 1.41 -1.31; Ti -1.18 2.53 0.42; Ti 0.79 2.05 -2.01; Ti 0.80 -1.66 -2.37; O 0.37 0.05 -3.00; Ti -1.83 -2.41 0.35; Ti 1.14 -2.18 2.08; Ti 3.22 -0.07 -0.20; O -2.83 1.58 0.71; Ti 1.48 1.39 2.67; O 0.36 3.27 -0.64; O 1.09 -0.65 3.14; O -0.52 -2.93 1.71; O 2.50 -1.49 -1.84; O 2.99 0.60 1.73"}, "cell 2": {"from_its_crystal_eV": -0.84, "charge_correction_in_that_eV": 0.32, "film's_bonds_changed": {"broken": {"Ti–O": 1}}, "neighbours_Å": "O 1.99, O 2.03, O 2.04, O 2.09, O 2.10, O 2.20", "guest's_Bader_charge_e": 1.65, "cell's_moment_μB": 1.0, "guest's_Hirshfeld_moment_μB": 0.85, "highest_filled_level": {"over_the_film's_valence_edge_eV": 1.33, "share_on_the_guest": 0.66}, "lowest_empty_level": {"over_the_film's_valence_edge_eV": 2.29, "share_on_the_guest": 0.64}, "atoms_within_3.6_Å_of_the_guest_xyz": "O -0.52 -0.71 -1.79; O 0.99 -1.75 0.27; O 1.61 0.24 -1.23; O -0.24 2.04 -0.35; O 0.43 0.77 1.91; O -1.62 -0.78 1.25; O 2.89 0.10 0.78; Ti -0.17 2.70 1.38; Ti 2.77 -1.22 -0.58; Ti 1.02 -0.57 -2.90; Ti -1.58 0.25 2.79; O -1.40 -2.87 -0.64; O -1.91 1.97 1.90; Ti -0.48 2.46 -2.24; O -1.99 1.36 -2.38; Ti 2.25 0.47 2.51; Ti 0.30 -3.43 0.28; Ti -1.51 -2.24 -2.38"}, "cell 3": {"from_its_crystal_eV": -0.94, "charge_correction_in_that_eV": 0.27, "film's_bonds_changed": {"broken": {"Ti–O": 50}, "made": {"Ti–O": 51}}, "neighbours_Å": "O 1.96, O 1.97, O 2.05, O 2.07, O 2.11, O 2.21", "guest's_Bader_charge_e": 1.68, "cell's_moment_μB": 1.0, "guest's_Hirshfeld_moment_μB": 0.86, "highest_filled_level": {"over_the_film's_valence_edge_eV": 1.42, "share_on_the_guest": 0.62}, "lowest_empty_level": {"over_the_film's_valence_edge_eV": 2.41, "share_on_the_guest": 0.57}, "atoms_within_3.6_Å_of_the_guest_xyz": "O -1.12 -1.27 0.99; O 1.36 -0.42 1.35; O -1.07 1.70 0.38; O 0.52 -1.96 -0.43; O -0.89 0.56 -1.83; O 1.22 1.62 -0.87; Ti -0.51 2.54 -1.26; O -0.62 0.32 3.02; Ti 2.37 -1.98 0.65; O -2.19 -1.68 -1.56; Ti -0.40 -3.04 1.25; Ti -0.65 -2.83 -1.75; O 2.87 -1.35 -1.25; O -3.05 0.19 1.59; Ti -2.04 -1.03 2.63; Ti -2.47 1.92 1.63"}}}, "+4": {"mean_from_its_crystal_eV": {"r²SCAN": -0.86, "r²SCAN+rVV10": -0.95, "PBEsol": -0.12}, "mean_from_the_free_atom_eV": {"r²SCAN": -7.14, "r²SCAN+rVV10": -7.62, "PBEsol": -7.89, "HSE06": -6.67, "DD-PBE0": -6.66}, "r²SCAN_lowest_sites": {"cell 1": {"from_its_crystal_eV": -0.62, "charge_correction_in_that_eV": 0.37, "film's_bonds_changed": {"broken": {"Ti–O": 5}, "made": {"Ti–O": 5}}, "neighbours_Å": "O 1.78, O 1.98, O 1.99, O 2.01, O 2.07, O 2.26", "guest's_Bader_charge_e": 1.83, "cell's_moment_μB": 2.0, "guest's_Hirshfeld_moment_μB": 1.28, "highest_filled_level": {"over_the_film's_valence_edge_eV": 0.95, "share_on_the_guest": 0.55}, "lowest_empty_level": {"over_the_film's_valence_edge_eV": 2.06, "share_on_the_guest": 0.51}, "atoms_within_3.6_Å_of_the_guest_xyz": "O 1.10 -1.08 0.90; O -1.68 -0.50 0.92; O 0.11 1.57 1.22; O 1.57 0.89 -0.89; O -0.39 -1.68 -1.14; O -0.95 1.53 -1.37; Ti -1.77 -2.28 0.20; Ti 0.88 -1.48 -2.46; Ti -1.14 2.80 0.30; Ti 0.87 2.17 -2.07; O 0.43 0.20 -3.12; Ti 1.52 1.58 2.47; O -0.69 -2.75 1.81; O -2.78 1.81 0.58; Ti 3.36 0.25 -0.44; O 2.98 0.73 1.49; O 2.58 -1.28 -1.94; O 1.27 -0.41 3.23; Ti 0.96 -2.18 2.61; Ti -2.89 0.39 2.03; O 0.41 3.46 -0.77"}, "cell 2": {"from_its_crystal_eV": -0.88, "charge_correction_in_that_eV": 0.59, "film's_bonds_changed": {"broken": {"Ti–O": 1}}, "neighbours_Å": "O 1.92, O 1.96, O 1.97, O 2.00, O 2.11, O 2.25", "guest's_Bader_charge_e": 1.93, "cell's_moment_μB": 2.0, "guest's_Hirshfeld_moment_μB": 1.47, "highest_filled_level": {"over_the_film's_valence_edge_eV": 0.74, "share_on_the_guest": 0.64}, "lowest_empty_level": {"over_the_film's_valence_edge_eV": 1.64, "share_on_the_guest": 0.59}, "atoms_within_3.6_Å_of_the_guest_xyz": "O -0.63 -0.64 -1.69; O 0.39 0.75 1.76; O 1.52 0.29 -1.21; O 0.92 -1.75 0.27; O -0.37 2.05 -0.35; O -1.72 -0.75 1.25; O 2.81 0.08 0.78; Ti 2.74 -1.25 -0.58; Ti 0.92 -0.51 -2.90; Ti -0.30 2.80 1.35; O -1.49 -2.85 -0.63; Ti -1.71 0.28 2.80; Ti 2.21 0.49 2.51; Ti -0.60 2.50 -2.23; O -1.98 2.00 1.92; Ti 0.20 -3.44 0.29; O -2.09 1.39 -2.40"}, "cell 3": {"from_its_crystal_eV": -1.09, "charge_correction_in_that_eV": 0.41, "film's_bonds_changed": {"broken": {"Ti–O": 50}, "made": {"Ti–O": 49}}, "neighbours_Å": "O 1.80, O 1.97, O 2.05, O 2.08, O 2.10, O 2.16", "guest's_Bader_charge_e": 1.93, "cell's_moment_μB": 2.0, "guest's_Hirshfeld_moment_μB": 1.37, "highest_filled_level": {"over_the_film's_valence_edge_eV": 1.03, "share_on_the_guest": 0.63}, "lowest_empty_level": {"over_the_film's_valence_edge_eV": 1.91, "share_on_the_guest": 0.52}, "atoms_within_3.6_Å_of_the_guest_xyz": "O 0.39 -1.54 -0.86; O 1.34 -0.41 1.39; O -1.02 -1.40 1.10; O -1.12 1.70 0.44; O 1.09 1.60 -0.82; O -1.03 0.60 -1.80; Ti -0.67 2.58 -1.24; O -0.73 0.37 3.01; O -2.31 -1.65 -1.52; O 2.87 -1.29 -1.00; Ti 2.51 -1.96 0.94; Ti -0.82 -2.85 -1.72; O -3.09 0.06 1.55; Ti -2.05 -1.04 2.68; Ti -0.50 -3.17 1.52; Ti -2.54 1.86 1.68"}}}}, "charges_with_no_value": {"−1": "In r²SCAN an electron lies in the film, away from the guest, in most or all of the cells.", "+1": "In r²SCAN an electron lies in the film, away from the guest, in most or all of the cells."}, "run_times": ["the guest's starting places, by geometry alone, 3 runs: 10 s each on 4 vCPUs (Intel Xeon).", "relaxations with a learned potential, and not DFT, 36 runs (109 atoms): 7 to 22 s each on one shared H100.", "relaxations at each charge, in r²SCAN at the searches' cutoff, in our DFT code, 3 runs (109 atoms): 234 to 295 s each on one H200.", "relaxations at each charge, in r²SCAN at the searches' cutoff, in our DFT code, 12 runs (109 atoms): 1,045 to 3,018 s each on 4 vCPUs (AMD EPYC 9755).", "single points in r²SCAN, then r²SCAN+rVV10, then PBEsol, with the search for lower states, in our DFT code, 15 runs (108 to 109 atoms): 77 to 1,103 s each on 8 vCPUs (AMD EPYC, AMD EPYC 9755, Intel Xeon).", "single points in HSE06, then DD-PBE0, with the search for lower states, in our DFT code, 12 runs (108 to 109 atoms): 14 to 64 s each on one H200.", "relaxations of the film with the guest taken out, in r²SCAN at the searches' cutoff, in our DFT code, 6 runs (108 atoms): 117 to 338 s each on 4 vCPUs (AMD EPYC, AMD EPYC 9755).", "single points in r²SCAN, with the search for lower states, in our DFT code, 5 runs (108 atoms): 97 to 275 s each on 8 vCPUs (AMD EPYC, AMD EPYC 9755).", "single points in HSE06, then DD-PBE0, with the search for lower states, in our DFT code, 3 runs (109 atoms): 41 to 59 s each on one H100.", "the free atom in r²SCAN, in our DFT code (1 atoms): 29 s on 8 vCPUs (AMD EPYC).", "the free atom in r²SCAN+rVV10, in our DFT code (1 atoms): 34 s on 8 vCPUs (AMD EPYC).", "the free atom in PBEsol, in our DFT code (1 atoms): 9 s on 8 vCPUs (AMD EPYC).", "the free atom in HSE06, in our DFT code (1 atoms): 70 s on 8 vCPUs (AMD EPYC).", "the free atom in DD-PBE0, in our DFT code (1 atoms): 156 s on 8 vCPUs (AMD EPYC).", "the guest's own crystal, relaxed in r²SCAN, in our DFT code (2 atoms): 16 s on 8 vCPUs (AMD EPYC).", "the guest's own crystal, relaxed in r²SCAN+rVV10, in our DFT code (2 atoms): 17 s on 8 vCPUs (AMD EPYC).", "the guest's own crystal, relaxed in PBEsol, in our DFT code (2 atoms): 9 s on 8 vCPUs (AMD EPYC)."]}